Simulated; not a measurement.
{"property": "formation energy and charge levels of a defect in a 2D semiconductor or insulator", "host": "monolayer WS₂ (2H)", "formula": "WS2", "defect": "Rh on a site of W", "symbol": "Rh_W", "series": ["Atoms on a site of W, in monolayer WS₂, with what is put in changing", "Monolayers with Rh on the site of a cation, with the host changing"], "method": "Plane-wave PAW DFT in our DFT code, on a free-standing monolayer that repeats only in its plane, with no symmetry and no vibrations. r²SCAN+rVV10 made 84 rough relaxations in a cell of 48 sites at one k-point, from different sites, remade bonds, random moves and net spins, and from the lowest neutral shapes among 120 relaxations in the learned potential PET-MAD and in another. r²SCAN+rVV10 relaxed the lowest few at each charge in the main cell of 108 sites at Γ, and HSE06, which has no dispersion here, relaxed the lowest few of those, and each charge's shape at the next. r²SCAN+rVV10 also tried HSE06's lowest. rev-vdW-DF2 relaxed only r²SCAN+rVV10's lowest, or failing that HSE06's. Each of these three functionals has its own lattice, which is held. Forces were brought under 0.025 eV/Å. The charges from −2 to +2 were tried. The screened hybrid is a single point on HSE06's structure. It is r²SCAN with a share of exact exchange that follows the sheet's calculated screening, from 7% at short range to 100% at long range. Spin–orbit coupling is only in the values that name it, which are single points with any moment along the normal. Each listed charge's lowest state in the main cell was tested by our DFT code's search for lower electronic states. A charged cell is corrected to a lone defect by our own form of the dielectric-slab correction (after Komsa and others, Phys. Rev. X 4, 031044), with r²SCAN+rVV10's static polarisabilities and the far atoms' potentials.", "lab_check_and_known_error": "This kind missed its lab check for levels, sites and ionisation energies, and passed it for the type of doping. The levels were measured by tunnelling in Mo and W dichalcogenides on substrates, while these sheets are free, and are themselves uncertain by 0.1 to 0.35 eV. With spin–orbit shifts added, HSE06's one-electron levels missed 21 measured depths by 0.30 eV on average (14% of the gap, against a mark of 10%), mostly by being shallower, and ordered 87% of clearly different pairs rightly. Its charge transition levels missed 12 by 0.29 eV (15%), the screened hybrid's by 0.27 (14%), and both ordered only 55% rightly. HSE06 had the measured type of doping in 24 of 26 cases, and the site, shape or spin in 10 of 14, some of them measured on thicker crystals, and two hosts' ionisation energies missed by 3% on average. Before doubtful measurements were set aside those were 25 of 29, 10 of 15 and, for three hosts, 6%. No formation energy was checked against a measurement. In r²SCAN+rVV10, and mostly in Mo and W dichalcogenides, a cell about twice as large moved formation energies and levels by 0.02 eV on average (under 1% of the mean energy or gap), though a shallow carrier's can move by 0.2. In that functional VASP repeated 49 formation energies to 0.02 eV on average (0.7% of their mean size), and 99 levels to under 0.01 eV (0.3% of the gap). In 59 cases from across this kind, a search with three times the starts found an HSE06 state that was over 0.1 eV lower (4% of a typical gap) at 10 of 195 charges, by up to 0.85 eV, though at none in a Mo or W dichalcogenide.", "definitions": "A defect counts as named while its guests stay near their sites and no other atom leaves its own by most of a bond. Other defects of the same atoms, such as swaps, weren't searched in full. Charge transition levels are thermodynamic, between the lowest shapes and spins found at each charge, and include the weakly screened energy of charging a sheet in vacuum. Of the band gaps, only the screened hybrid's and G₀W₀'s have that energy too, so a level just beyond another method's edge (a negative depth) can be inside a free sheet's gap. The screened hybrid's depths can be a few tenths of an eV too large, as its gap is mostly wider than G₀W₀'s and lacks spin–orbit coupling. A substrate or a dielectric would narrow the gap, and make donors and acceptors shallower. A carrier spreads over the cell if its mean weight on the outer half of the atoms is over 60% of that on all. A charge that is only such a carrier isn't counted, and a method that doesn't hold a charge has no value for its levels. A defect that is positive at mid-gap acts as a donor, and one that is negative as an acceptor, while a neutral one may still be a deep trap. There two charges are given where a level lies within 0.1 eV, and a neutral defect's spread carrier counts as given up. The screening length is 2π times the in-plane polarisability. One-electron levels are Kohn–Sham eigenvalues above that method's valence band, aligned by the far atoms with no charge correction. They're among the ten bands on either side of the last filled one, less those that spread over the cell. Without spin or spin–orbit coupling each holds two electrons. HSE06's solid reservoirs have r²SCAN+rVV10's cells, which are scaled to its own minimum unless they hold layers, chains or molecules. In a limit that is rich in one of the host's elements, the monolayer sets the other's, and no further compound is considered. A method in which the monolayer is unstable against its elements has no such limits. Heights count from the bent sheet, and nearest atoms are in Å from the defect's middle, with z along the normal. Moments are Hirshfeld's. A small v is a vacancy.", "notes": ["HSE06 suits metals poorly, so its formation energies that rest on metallic Rh are less sure, though the levels don't rest on that. In HSE06, r²SCAN+rVV10 and rev-vdW-DF2 that metal has a cohesion of about 4.4, 5.8 and 6.1 eV an atom."], "host_values": {"lattice_constants_Å": {"HSE06": [3.159], "r²SCAN+rVV10": [3.17], "rev-vdW-DF2": [3.173]}, "bonds_in_HSE06_Å": {"W–S": [2.4]}, "band_gap_eV": {"HSE06": 2.36, "screened hybrid": 2.93, "r²SCAN+rVV10": 1.97, "rev-vdW-DF2": 1.86, "r²SCAN+rVV10 with spin–orbit coupling": 1.71, "G₀W₀ from r²SCAN, on HSE06's structure": 2.7}, "valence_band_from_the_vacuum_eV": {"HSE06": -6.11, "screened hybrid": -6.43, "r²SCAN+rVV10": -5.95, "rev-vdW-DF2": -5.93, "r²SCAN+rVV10 with spin–orbit coupling": -5.72}, "static_screening_length_in_r²SCAN+rVV10_Å": 37.7, "formation_energy_eV_per_formula_unit": {"HSE06": -2.74, "r²SCAN+rVV10": -2.55, "rev-vdW-DF2": -2.49}}, "formation_energy_when_neutral_eV": {"from fcc Rh and bcc W": {"HSE06": 3.72, "r²SCAN+rVV10": 3.79, "rev-vdW-DF2": 3.76}, "on the two limits": "They are lower bounds, since a guest's own compounds with the host's elements may form first, which can raise them by several eV.", "W-rich, with Rh from fcc Rh": {"HSE06": 3.72, "r²SCAN+rVV10": 3.79, "rev-vdW-DF2": 3.76}, "S-rich, with Rh from fcc Rh": {"HSE06": 0.98, "r²SCAN+rVV10": 1.24, "rev-vdW-DF2": 1.27}}, "charge_with_the_Fermi_level_at_mid_gap": {"HSE06": "0", "screened hybrid": "0", "r²SCAN+rVV10": "0", "rev-vdW-DF2": "0"}, "charges_stable_within_the_gap": {"HSE06": [1, 0, -1], "screened hybrid": [1, 0, -1]}, "charge_transition_levels": [{"transition": "(+2/+1)", "from_the_vacuum_eV": {"HSE06": -6.56, "screened hybrid": -6.57, "r²SCAN+rVV10": -6.56, "rev-vdW-DF2": -6.6, "r²SCAN+rVV10 with spin–orbit coupling": -6.55}, "above_the_valence_band_eV": {"HSE06": -0.45, "screened hybrid": -0.14, "r²SCAN+rVV10": -0.61, "rev-vdW-DF2": -0.67, "r²SCAN+rVV10 with spin–orbit coupling": -0.83}, "below_the_conduction_band_eV": {"HSE06": 2.81, "screened hybrid": 3.07, "r²SCAN+rVV10": 2.58, "rev-vdW-DF2": 2.53, "r²SCAN+rVV10 with spin–orbit coupling": 2.54}}, {"transition": "(+1/0)", "from_the_vacuum_eV": {"HSE06": -5.54, "screened hybrid": -5.54, "r²SCAN+rVV10": -5.53, "rev-vdW-DF2": -5.54, "r²SCAN+rVV10 with spin–orbit coupling": -5.52}, "above_the_valence_band_eV": {"HSE06": 0.58, "screened hybrid": 0.89, "r²SCAN+rVV10": 0.42, "rev-vdW-DF2": 0.39, "r²SCAN+rVV10 with spin–orbit coupling": 0.2}, "below_the_conduction_band_eV": {"HSE06": 1.78, "screened hybrid": 2.04, "r²SCAN+rVV10": 1.55, "rev-vdW-DF2": 1.47, "r²SCAN+rVV10 with spin–orbit coupling": 1.51}}, {"transition": "(0/-1)", "from_the_vacuum_eV": {"HSE06": -4.5, "screened hybrid": -4.51, "r²SCAN+rVV10": -4.52, "rev-vdW-DF2": -4.62, "r²SCAN+rVV10 with spin–orbit coupling": -4.52}, "above_the_valence_band_eV": {"HSE06": 1.61, "screened hybrid": 1.93, "r²SCAN+rVV10": 1.43, "rev-vdW-DF2": 1.31, "r²SCAN+rVV10 with spin–orbit coupling": 1.2}, "below_the_conduction_band_eV": {"HSE06": 0.75, "screened hybrid": 1.0, "r²SCAN+rVV10": 0.54, "rev-vdW-DF2": 0.56, "r²SCAN+rVV10 with spin–orbit coupling": 0.51}}, {"transition": "(-1/-2)", "from_the_vacuum_eV": {"HSE06": -3.3, "screened hybrid": -3.34, "r²SCAN+rVV10": -3.38, "rev-vdW-DF2": -3.4, "r²SCAN+rVV10 with spin–orbit coupling": -3.38}, "above_the_valence_band_eV": {"HSE06": 2.81, "screened hybrid": 3.09, "r²SCAN+rVV10": 2.57, "rev-vdW-DF2": 2.53, "r²SCAN+rVV10 with spin–orbit coupling": 2.34}, "below_the_conduction_band_eV": {"HSE06": -0.45, "screened hybrid": -0.16, "r²SCAN+rVV10": -0.6, "rev-vdW-DF2": -0.67, "r²SCAN+rVV10 with spin–orbit coupling": -0.63}}], "agreement_of_the_methods": "HSE06, r²SCAN+rVV10 and rev-vdW-DF2 agree on the sign of the formation energy from the elements, and span 0.07 eV, or 2% of the largest. HSE06, screened hybrid, r²SCAN+rVV10 and rev-vdW-DF2 agree on its charge at mid-gap. From the vacuum, the 4 functionals' (+2/+1) levels span 0.04 eV, or 2% of HSE06's gap. From the vacuum, the 4 functionals' (+1/0) levels span 0.01 eV, or 0% of HSE06's gap. From the vacuum, the 4 functionals' (0/-1) levels span 0.12 eV, or 5% of HSE06's gap. From the vacuum, the 4 functionals' (-1/-2) levels span 0.10 eV, or 4% of HSE06's gap.", "states": [{"charge": 2, "method": "HSE06", "net_spin_μB": 1, "structure": "One Rh lies 0.17 Å sideways from a site of W, with 6 S at 2.34 (×2) and 2.39 (×4) Å and 6 W at 3.06 (×2), 3.17 (×2) and 3.38 (×2) Å.", "largest_moments_μB": ["W 0.33", "W 0.33", "Rh 0.10"], "Bader_charges_e": ["Rh +0.35"], "one_electron_levels_in_the_gap_eV": {"HSE06": ["0.13: up, filled, 58% on W, 35% on S, 7% on Rh", "1.24: up, empty, 53% on W, 34% on S, 12% on Rh", "1.32: up, empty, 44% on W, 40% on S, 16% on Rh", "1.37: up, empty, 64% on S, 31% on Rh, 5% on W", "1.74: up, empty, 61% on S, 34% on Rh, 6% on W", "1.14: down, empty, 53% on W, 36% on S, 11% on Rh", "1.31: down, empty, 57% on W, 33% on S, 10% on Rh", "1.37: down, empty, 42% on W, 41% on S, 17% on Rh", "1.44: down, empty, 64% on S, 31% on Rh, 5% on W", "1.79: down, empty, 61% on S, 33% on Rh, 6% on W"], "r²SCAN+rVV10 with spin–orbit coupling": ["0.46: empty", "0.51: empty", "0.60: empty", "0.64: empty", "0.72: empty", "0.81: empty", "0.89: empty", "1.04: empty", "1.17: empty"]}, "charge_correction_eV": 3.11, "nearest_atoms": ["Rh 0.00 0.00 0.00", "S -0.18 1.85 1.50", "S -0.18 1.85 -1.50", "S -1.70 -0.77 1.50", "S -1.70 -0.77 -1.50", "S 1.51 -0.87 1.56", "S 1.51 -0.87 -1.56", "W 1.49 -2.67 0.00", "W 3.06 0.05 0.00", "W -1.75 -2.64 0.00", "W 1.41 2.84 0.00", "W -1.79 2.87 0.00", "W -3.38 0.12 0.00"], "next_states_found": [{"higher_by_eV": {"HSE06": 0.03}, "net_spin_μB": 1, "structure": "One Rh lies 0.10 Å along the normal and 0.13 Å sideways from a site of W, with 6 S at 2.33 (×2), 2.38 (×3) and 2.75 Å and 6 W at 3.07 (×2), 3.19 (×2) and 3.31 (×2) Å."}]}, {"charge": 1, "method": "HSE06", "net_spin_μB": 0, "structure": "One Rh lies 0.25 Å along the normal and 0.31 Å sideways from a site of W, with 5 S at 2.29 (×2), 2.37 (×2) and 2.41 Å and 6 W at 2.94 (×2), 3.19 (×2) and 3.49 (×2) Å. From it, that site's other neighbours are 1 S at 3.20 Å.", "Bader_charges_e": ["Rh +0.30"], "one_electron_levels_in_the_gap_eV": {"HSE06": ["0.16: filled, 68% on S, 18% on W, 14% on Rh", "1.29: empty, 48% on W, 39% on S, 13% on Rh", "1.54: empty, 53% on W, 36% on S, 12% on Rh", "1.90: empty, 42% on W, 38% on S, 20% on Rh"], "r²SCAN+rVV10 with spin–orbit coupling": ["0.08 (×2): filled", "0.66 (×2): empty", "0.91 (×2): empty", "1.23 (×2): empty", "1.62 (×2): empty"]}, "charge_correction_eV": 0.76, "nearest_atoms": ["Rh 0.00 0.00 0.25", "S -1.84 -1.06 1.37", "S -0.26 1.78 1.67", "S 1.41 -1.12 1.67", "S -0.26 1.65 -1.44", "S 1.30 -1.04 -1.44", "S -2.11 -1.22 -1.82", "W 2.93 -0.17 0.09", "W 1.32 2.62 0.08", "W -1.82 2.61 0.01", "W 1.35 -2.88 0.02", "W -3.46 -0.21 -0.14", "W -1.92 -2.89 -0.14", "S 2.92 1.69 1.63"], "next_states_found": [{"higher_by_eV": {"HSE06": 0.08}, "net_spin_μB": 2, "structure": "One Rh lies 0.09 Å along the normal and 0.28 Å sideways from a site of W, with 6 S at 2.29, 2.31, 2.36, 2.44 (×2) and 2.72 Å and 6 W at 2.94, 3.03, 3.06, 3.28, 3.39 and 3.50 Å."}, {"higher_by_eV": {"HSE06": 0.14}, "net_spin_μB": 0, "structure": "One Rh lies 0.10 Å along the normal and 0.29 Å sideways from a site of W, with 6 S at 2.29, 2.32, 2.36, 2.42 (×2) and 2.76 Å and 6 W at 2.93, 3.04 (×2), 3.29, 3.39 and 3.52 Å. Its moments are opposed (a broken-symmetry state), so this isn't a true gap between multiplets."}]}, {"charge": 0, "method": "HSE06", "net_spin_μB": 1, "structure": "One Rh lies 0.24 Å along the normal and 0.44 Å sideways from a site of W, with 5 S at 2.27, 2.31 (×2), 2.39 and 2.43 Å and 5 W at 2.82, 2.90, 3.06, 3.39 and 3.48 Å. From it, that site's other neighbours are 1 S at 3.23 Å.", "largest_moments_μB": ["W 0.32", "W 0.31", "Rh 0.10", "S 0.06"], "Bader_charges_e": ["Rh +0.31"], "one_electron_levels_in_the_gap_eV": {"HSE06": ["0.31: up, filled, 72% on S, 15% on W, 13% on Rh", "0.57: up, filled, 53% on W, 38% on S, 9% on Rh", "1.76: up, empty, 51% on W, 36% on S, 12% on Rh", "2.11: up, empty, 47% on W, 36% on S, 17% on Rh", "0.34: down, filled, 72% on S, 15% on W, 14% on Rh", "1.55: down, empty, 53% on W, 37% on S, 10% on Rh", "1.88: down, empty, 54% on W, 35% on S, 11% on Rh", "2.20: down, empty, 44% on W, 38% on S, 18% on Rh"], "r²SCAN+rVV10 with spin–orbit coupling": ["0.22: filled", "0.25: filled", "0.44: filled", "0.92: empty", "1.10: empty", "1.21: empty", "1.44: empty", "1.51: empty"]}, "nearest_atoms": ["Rh 0.00 0.00 0.25", "S -1.79 -1.24 1.34", "S 1.20 -1.22 -1.42", "S -0.27 1.71 1.72", "S 1.33 -1.29 1.63", "S -0.24 1.55 -1.44", "S -2.07 -1.40 -1.79", "W 1.30 2.50 0.10", "W 2.88 -0.35 0.08", "W -1.81 2.45 0.04", "W -3.44 -0.41 -0.13", "W 1.30 -3.12 0.01", "W -1.91 -3.13 -0.14", "S 2.90 1.51 1.63", "S 2.85 1.50 -1.47"], "next_states_found": [{"higher_by_eV": {"HSE06": 0.21}, "net_spin_μB": 3, "structure": "One Rh lies 0.33 Å sideways from a site of W, with 6 S at 2.34 (×4) and 2.64 (×2) Å and 6 W at 2.91 (×2), 3.25 (×2) and 3.48 (×2) Å."}, {"higher_by_eV": {"HSE06": 0.33}, "net_spin_μB": 1, "structure": "One Rh lies 0.36 Å sideways from a site of W, with 6 S at 2.33 (×4) and 2.63 (×2) Å and 6 W at 2.88 (×2), 3.25 (×2), 3.50 and 3.52 Å. Its moments are opposed (a broken-symmetry state), so this isn't a true gap between multiplets."}]}, {"charge": -1, "method": "HSE06", "net_spin_μB": 0, "structure": "One Rh lies 0.23 Å along the normal and 0.53 Å sideways from a site of W, with 5 S at 2.28, 2.30 (×2), 2.36 and 2.45 Å and 5 W at 2.76, 2.87, 3.01 and 3.49 (×2) Å. From it, that site's other neighbours are 1 S at 3.24 Å.", "Bader_charges_e": ["Rh +0.31"], "one_electron_levels_in_the_gap_eV": {"HSE06": ["0.49: filled, 74% on S, 13% on W, 12% on Rh", "0.90: filled, 57% on W, 36% on S, 7% on Rh", "2.00: empty, 54% on W, 35% on S, 11% on Rh", "2.35: empty, 47% on W, 38% on S, 15% on Rh"], "r²SCAN+rVV10 with spin–orbit coupling": ["0.39 (×2): filled", "0.73 (×2): filled", "1.33 (×2): empty", "1.66 (×2): empty"]}, "charge_correction_eV": 0.79, "nearest_atoms": ["Rh 0.00 0.00 0.24", "S -1.75 -1.34 1.31", "S 1.10 -1.30 -1.39", "S -0.30 1.68 1.76", "S -0.26 1.52 -1.45", "S 1.25 -1.38 1.61", "S -2.05 -1.50 -1.77", "W 1.27 2.44 0.11", "W 2.83 -0.45 0.07", "W -1.83 2.38 0.05", "W -3.43 -0.52 -0.13", "W 1.22 -3.25 0.01", "W -1.89 -3.26 -0.13", "S 2.86 1.41 1.63", "S 2.82 1.41 -1.46"], "next_states_found": [{"higher_by_eV": {"HSE06": 0.11}, "net_spin_μB": 0, "structure": "One Rh lies 0.23 Å along the normal and 0.54 Å sideways from a site of W, with 5 S at 2.29 (×2), 2.34 (×2) and 2.47 Å and 4 W at 2.77 (×2) and 3.28 (×2) Å. From it, that site's other neighbours are 1 S at 3.27 Å. Its moments are opposed (a broken-symmetry state), so this isn't a true gap between multiplets."}, {"higher_by_eV": {"HSE06": 0.16}, "net_spin_μB": 2, "structure": "One Rh lies 0.23 Å along the normal and 0.51 Å sideways from a site of W, with 5 S at 2.29 (×2), 2.34 (×2) and 2.49 Å and 4 W at 2.79 (×2) and 3.28 (×2) Å. From it, that site's other neighbours are 1 S at 3.25 Å."}]}, {"charge": -2, "method": "HSE06", "net_spin_μB": 1, "structure": "One Rh lies 0.22 Å along the normal and 0.60 Å sideways from a site of W, with 5 S at 2.29 (×2), 2.32 (×2) and 2.51 Å and 4 W at 2.71, 2.74, 3.25 and 3.40 Å. From it, that site's other neighbours are 1 S at 3.28 Å.", "largest_moments_μB": ["W 0.31", "W 0.15", "Rh 0.13", "W 0.13", "S 0.10", "W -0.08"], "Bader_charges_e": ["Rh +0.33"], "one_electron_levels_in_the_gap_eV": {"HSE06": ["0.59: up, filled, 77% on S, 12% on W, 11% on Rh", "1.03: up, filled, 51% on W, 39% on S, 10% on Rh", "1.33: up, filled, 53% on W, 37% on S, 10% on Rh", "0.70: down, filled, 76% on S, 12% on Rh, 12% on W", "1.20: down, filled, 55% on W, 37% on S, 8% on Rh", "2.08: down, empty, 58% on W, 34% on S, 8% on Rh"], "r²SCAN+rVV10 with spin–orbit coupling": ["0.49: filled", "0.58: filled", "0.81: filled", "0.99: filled", "1.11: filled", "1.42: empty"]}, "charge_correction_eV": 3.19, "nearest_atoms": ["Rh 0.00 0.00 -0.25", "S 0.09 2.28 -1.30", "S 1.62 -0.25 1.39", "S -1.72 -0.40 -1.71", "S 1.78 -0.33 -1.66", "S -1.57 -0.34 1.43", "S 0.09 2.60 1.75", "W -1.62 -2.17 -0.10", "W 1.71 -2.13 -0.09", "W -1.48 3.35 0.12", "W 1.69 3.36 0.12", "W -3.19 0.58 -0.04", "W 3.33 0.65 -0.03", "S 0.06 -3.06 -1.62", "S 0.06 -3.01 1.45"]}], "lowest_neutral_shapes_of_the_search": [{"method": "r²SCAN+rVV10, roughly, in the small cell", "above_the_lowest_eV": 0.0, "net_spin_μB": 1, "structure": "One Rh lies 0.24 Å along the normal and 0.42 Å sideways from a site of W, with 5 S at 2.28, 2.33 (×2) and 2.42 (×2) Å and 5 W at 2.83, 2.91, 3.09, 3.37 and 3.50 Å. From it, that site's other neighbours are 1 S at 3.20 Å."}, {"method": "r²SCAN+rVV10, roughly, in the small cell", "above_the_lowest_eV": 0.22, "net_spin_μB": 3, "structure": "One Rh lies 0.33 Å sideways from a site of W, with 6 S at 2.34 (×4) and 2.65 (×2) Å and 6 W at 2.92 (×2), 3.24, 3.26 and 3.49 (×2) Å."}], "run_times": ["r²SCAN+rVV10 single point in our DFT code (48 atoms): 13 s on 4 vCPUs (AMD EPYC).", "r²SCAN+rVV10 rough relaxations of the search, up to eight in turn, in our DFT code, 19 runs (48 atoms): 48 to 2,217 s each on 4 vCPUs (AMD EPYC, Intel Xeon).", "relaxations with a learned potential, and not DFT (48 atoms): 3 s on one shared H100.", "relaxations with the learned potential PET-MAD, and not DFT (48 atoms): 130 s on 16 vCPUs (AMD EPYC).", "r²SCAN+rVV10 single point in our DFT code, 7 runs (108 atoms): 21 to 127 s each on 16 vCPUs (AMD EPYC, Intel Xeon).", "r²SCAN+rVV10 relaxation in our DFT code, 12 runs (108 atoms): 39 to 359 s each on 16 vCPUs (AMD EPYC, Intel Xeon).", "HSE06 single point in our DFT code (108 atoms): 15 s on one H200.", "HSE06 relaxation in our DFT code, 2 runs (108 atoms): 267 to 533 s each on 16 vCPUs (Intel Xeon).", "HSE06 relaxation in our DFT code, 13 runs (108 atoms): 11 to 23 s each on one H200.", "HSE06 relaxation in our DFT code, 2 runs (108 atoms): 16 to 25 s each on one H100.", "HSE06 search for a lower electronic state in our DFT code, 3 runs (108 atoms): 474 to 908 s each on 32 vCPUs (AMD EPYC, Intel Xeon).", "r²SCAN+rVV10 search for a lower electronic state in our DFT code, 7 runs (108 atoms): 153 to 371 s each on 16 vCPUs (AMD EPYC, Intel Xeon).", "screened hybrid single point in our DFT code (108 atoms): 20 s on one H200.", "screened hybrid single point with a search for a lower electronic state in our DFT code (108 atoms): 1,287 s on 32 vCPUs (AMD EPYC).", "rev-vdW-DF2 single point in our DFT code (108 atoms): 19 s on 16 vCPUs (AMD EPYC).", "rev-vdW-DF2 relaxation with a search for a lower electronic state in our DFT code, 5 runs (108 atoms): 47 to 342 s each on 16 vCPUs (AMD EPYC, Intel Xeon).", "r²SCAN+rVV10 spin–orbit single point in our DFT code (108 atoms): 9 s on one H200.", "r²SCAN+rVV10 spin–orbit single point with a search for a lower electronic state in our DFT code (108 atoms): 632 s on 32 vCPUs (AMD EPYC).", "HSE06 search for a lower electronic state in our DFT code, 4 runs (108 atoms): 27 to 37 s each on one H200.", "screened hybrid single point with a search for a lower electronic state in our DFT code, 4 runs (108 atoms): 31 to 74 s each on one H200.", "r²SCAN+rVV10 spin–orbit single point with a search for a lower electronic state in our DFT code, 4 runs (108 atoms): 14 to 26 s each on one H200."]}